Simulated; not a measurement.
{"step": "Rh(acac)(cod)* + O* → Rh(cod)* + CH3C(O)2CHC(CH3)O*", "abbreviations": {"acac": "acetylacetonate, C5H7O2", "cod": "1,5-cyclooctadiene, C8H12"}, "face": "Rh(111)", "about": "Part of a network of reactions for the thermal atomic layer deposition of Rh on itself. The slab was cut from the crystal at rev-vdW-DF2's lattice (a = 3.811 Å), and is 6.6 Å thick, with its lowest 50% of atoms held. In rev-vdW-DF2's tests of this slab with Cl, CO and an adatom, a finer k-mesh than the energies' moved an energy of adsorption by up to 0.01 eV (0.6%), a wider cell (where the site was the same) by 0.04 eV (2.1%), and more held layers by 0.06 eV (3.0%), where the percentages are of those energies' mean size. The clean slab has no moment in rev-vdW-DF2, but r²SCAN+rVV10 has a magnetic state that is 3 meV an atom lower, which isn't used.", "method": "Plane-wave PAW DFT in our DFT code. rev-vdW-DF2 made the structures and vibrations, from starts that learned potentials proposed, and r²SCAN+rVV10, optB88-vdW and RPBE are single points on those structures. optB88-vdW is close kin to rev-vdW-DF2, so their agreement shows little, and RPBE has no dispersion, so it binds large fragments too weakly. A star marks what is adsorbed. Each fragment is alone in its cell on a clean face, where a film that grows is crowded and rough. Energies are electronic, with no zero-point energy unless they say so. The slab is Rh100, with its lowest 50 atoms held, in a cell of 1.57 nm² by 25 Å, with a dipole correction. Its k-mesh is 2×2 shifted for structures and 3×3 for energies, which are extrapolated from a Gaussian smearing of 0.2 eV. Each energy had a search for lower electronic states. rev-vdW-DF2's also tested for a magnet, and the other methods have spin only where it found one. Wavenumbers are with the slab held still, so by the reduced mass the stretch of a bond to one of its atoms is too low, by up to about half where that atom is much the lighter. Reactants and products are each at their lowest found, and apart, from runs that aren't among those timed here. For a metal complex that any cycle doses, a whole silane, H2, O2, O3 and N2O, that is only among the forms in which it lands from the gas. Atoms count as bonded within 1.22 times the sum of their covalent radii plus 0.1 Å, and hollows of different stacking aren't told apart.", "search": "The learned potential PET-MAD began 64 scans, and refined the lowest. Another learned potential climbed from 32 copies of the lowest tops. DFT tried 1 of the lowest paths, and a lower one may exist. Moves between sites and conformers are taken to be faster than the step. One calculator jumped between all these structures, which is the likely cause of any warning on its trajectory's energy.", "known_errors": ["Against 15 barriers of small molecules on Ru, Rh, Ir and NiAl, derived from measurements (three are those of functionals that match molecular beams, one of them RPBE), the mean absolute error was 0.41 eV (46% of the mean size) in rev-vdW-DF2, 0.50 (55%) in r²SCAN+rVV10, 0.35 (39%) in optB88-vdW and 0.16 (18%) in RPBE. On average rev-vdW-DF2 put the 7 from the gas 0.56 eV (77%) too low, the 5 splittings on the surface 0.29 eV (31%) too low and the 3 recombinations 0.28 eV (22%) too high. In rev-vdW-DF2, 29 differences between them of over 0.2 eV (0.87 on average) were 58% off, and 86% had the right sign. So rev-vdW-DF2 missed our pass mark (0.2 eV and 25%, with differences under 50% off and 85% right in sign). RPBE met it. Trends between faces are barely tested. No measured case had a halogen, a precursor or a large ligand, or was on Mo or a silicide.", "In all 26 whole reactions that were checked against tabulated enthalpies (of metal halides, carbonyls and RuO₄), all four methods put the way from the gaseous precursor to the film too far uphill, by a mean 1.6 to 1.9 eV a molecule (47% to 57% of the mean size). Their spread doesn't show this error, and how it's shared among the steps is unknown.", "A random 162 steps were searched again on PET-MAD alone, about three times as hard and from another seed. In rev-vdW-DF2 its top was over 0.1 eV lower (about 14% of a typical barrier) in 24, and that much higher in 11. Only 10 of the lower ones were converged saddles that lead to the products, and those were at most 0.5 eV lower.", "As a test of the program alone, VASP made r²SCAN+rVV10 single points on the same structures for 1099 steps of smaller fragments without spin. Its barriers differed from our DFT code's by a mean 0.004 eV (0.6% of their mean size), and by at most 0.03."], "outcome": "The top is a saddle that was converged on DFT's forces, with a negative curvature along its mode. DFT relaxations from its two sides gave the structures before and after it. Those could stop at 0.05 eV/Å, so either may be a shelf and no true minimum. It's the highest point of a path of several stages, not all of which DFT followed.", "top_above_the_reactants_eV": {"rev-vdW-DF2": 1.28, "r²SCAN+rVV10": 1.39, "optB88-vdW": 1.22, "RPBE": 1.15, "range": "0.24 eV, 19% of their mean size (0.17 eV without RPBE)"}, "reaction_energy_eV": {"rev-vdW-DF2": 0.91, "r²SCAN+rVV10": 1.1, "optB88-vdW": 0.91, "RPBE": 0.32, "range": "0.78 eV, 96% of their mean size (0.19 eV without RPBE)", "signs": "agree"}, "rates": {"about": "By transition-state theory, at kT/h over the highest in free energy of the top and the two sides, with no tunnelling, diffusion or count of equivalent paths. Where two fragments meet, a constant is per site, and is to be multiplied by both coverages. The adsorbate's atoms vibrate harmonically on a rigid slab, with imaginary modes and those under 50 cm⁻¹ raised to that, which understates the entropy of what is loosely bound.", "°C": [200, 300, 400], "forward": {"rev-vdW-DF2_zero_point_change_to_the_top_eV": 0.0, "rev-vdW-DF2_prefactor_over_the_top_at_300_°C_per_s": "1.0e+13", "log10_rate_constant_per_s": {"rev-vdW-DF2": [-0.6, 1.8, 3.5], "r²SCAN+rVV10": [-1.8, 0.8, 2.6], "optB88-vdW": [0.0, 2.3, 3.9], "RPBE": [0.8, 2.9, 4.5], "range": [2.6, 2.1, 1.9], "range_without_RPBE": [1.8, 1.5, 1.3]}}, "backward": {"rev-vdW-DF2_zero_point_change_to_the_top_eV": -0.01, "rev-vdW-DF2_prefactor_over_the_top_at_300_°C_per_s": "3.5e+11", "log10_rate_constant_per_s": {"rev-vdW-DF2": [7.7, 8.3, 8.8], "r²SCAN+rVV10": [8.5, 9.0, 9.4], "optB88-vdW": [8.3, 8.9, 9.3], "RPBE": [2.8, 4.3, 5.4], "range": [5.7, 4.7, 4.0], "range_without_RPBE": [0.8, 0.7, 0.6]}}}, "in_rev-vdW-DF2": {"apart": {"Rh(acac)(cod)*": "Rh to 2 Rh; C to 1 Rh (×3); O to 1 Rh (×2)", "O*": "O to 3 Rh", "Rh(cod)*": "Rh to 3 Rh", "CH3C(O)2CHC(CH3)O*": "C to 1 Rh (×2); O to 1 Rh (×3)"}, "along_the_path": {"before": {"eV_against_the_top_on_the_structures_mesh": -0.8, "parting_Rh1–O7_Å": 2.1, "forming_C10–O36_Å": 2.7, "bonded": "Rh to 2 Rh; C to 1 Rh (×3); O to 1 Rh (×2); O to 3 Rh"}, "top": {"eV_against_the_top_on_the_structures_mesh": 0.0, "parting_Rh1–O7_Å": 2.11, "forming_C10–O36_Å": 2.11, "bonded": "Rh to 1 Rh; C to 1 Rh (×2); O to 1 Rh (×2); O to 2 Rh"}, "after": {"eV_against_the_top_on_the_structures_mesh": -0.76, "parting_Rh1–O7_Å": 2.11, "forming_C10–O36_Å": 1.39, "bonded": "Rh to 1 Rh; C to 1 Rh (×2); O to 1 Rh (×3)"}}, "at_the_top": {"bonds_to_the_slab_Å": {"Rh1–Rh(s)": [2.95], "C6–Rh(s)": [2.15], "O7–Rh(s)": [2.13], "C8–Rh(s)": [2.17], "O15–Rh(s)": [2.15], "O36–Rh(s)": [1.96, 2.02]}, "own_bonds_Å": {"C2–C6": 1.51, "Rh1–O7": 2.11, "C6–O7": 1.38, "C6–C8": 1.46, "C8–C10": 1.48, "C10–C11": 1.5, "Rh1–O15": 2.13, "C10–O15": 1.31, "Rh1–C16": 2.11, "Rh1–C18": 2.12, "C16–C18": 1.42, "C18–C20": 1.51, "C20–C23": 1.54, "Rh1–C26": 2.15, "C23–C26": 1.52, "Rh1–C28": 2.1, "C26–C28": 1.41, "C28–C30": 1.51, "C16–C33": 1.52, "C30–C33": 1.54}, "bader_charge_e": -0.82, "bader_charges_e": {"Rh1": 0.63, "C2": 0.03, "C6": 0.5, "O7": -1.02, "C8": -0.1, "C10": 0.78, "C11": 0.04, "O15": -1.09, "C16": -0.07, "C18": -0.08, "C20": 0.04, "C23": 0.05, "C26": -0.09, "C28": -0.07, "C30": 0.05, "C33": 0.05, "O36": -0.77}, "work_function_eV": {"clean": 5.42, "with_it": 4.04}, "d_band_centre_of_the_bonded_atoms_when_clean_eV": -1.77, "largest_move_of_a_slab_atom_Å": 0.27, "wavenumbers_cm-1": "316i 38 52 58 74 89 97 125 155 166 169 177 191 225 234 240 245 258 262 270 301 330 340 369 377 381 407 440 447 466 483 497 505 531 560 576 632 670 679 771 779 797 813 817 854 856 860 877 896 944 948 959 964 975 978 985 993 1001 1050 1072 1095 1136 1151 1166 1169 1192 1205 1214 1224 1268 1278 1283 1301 1315 1338 1342 1343 1353 1366 1381 1390 1409 1416 1419 1421 1433 1440 1456 1465 2745 2875 2898 2900 2902 2923 2926 2928 2949 2950 2957 2964 2990 3009 3013 3022 3026 3036 3051", "structure_Å": "Rh1 0.00 0.00 2.79; C2 1.54 -3.91 2.92; H3 2.55 -3.82 2.49; H4 1.23 -4.97 2.87; H5 1.60 -3.60 3.98; C6 0.57 -3.00 2.21; O7 1.05 -1.71 2.14; C8 -0.86 -3.32 2.28; H9 -1.07 -4.29 2.74; C10 -1.86 -2.29 2.61; C11 -2.61 -2.44 3.90; H12 -3.45 -1.73 3.93; H13 -3.00 -3.46 3.99; H14 -1.93 -2.26 4.75; O15 -1.72 -1.08 2.12; C16 1.45 0.28 4.30; H17 1.98 -0.68 4.36; C18 1.76 1.12 3.20; H19 2.55 0.78 2.51; C20 1.52 2.61 3.21; H21 1.73 2.99 2.19; H22 2.26 3.12 3.86; C23 0.08 3.00 3.59; H24 -0.22 3.89 3.01; H25 0.01 3.28 4.65; C26 -0.91 1.88 3.29; H27 -1.66 2.11 2.52; C28 -1.26 0.88 4.22; H29 -2.24 0.41 4.09; C30 -0.67 0.71 5.61; H31 -1.11 1.45 6.30; H32 -0.97 -0.28 5.98; C33 0.87 0.81 5.60; H34 1.28 0.23 6.45; H35 1.19 1.85 5.75; O36 -3.60 -2.69 1.49; Rh(s) -0.07 1.07 0.04; Rh(s) -0.11 -3.62 0.27; Rh(s) 1.29 -1.30 0.07; Rh(s) -1.42 -1.21 0.00; Rh(s) -4.13 -1.33 0.10; Rh(s) -2.80 -3.68 0.00"}}, "notes": ["Rh(acac)(cod)* is taken as it lands from the gas, with no full bond from its Rh to the slab. A form with one may be much lower, and may be the one in which it lands on another face.", "Whatever has over nine atoms other than H is in a wider cell than the rest. Each energy is taken against its own cell's clean slab."], "run_times": ["a search for a fragment's poses with the learned potential PET-MAD (135 atoms): 2,110 s on 16 vCPUs (AMD EPYC).", "a search for a step's saddles with the learned potential PET-MAD (136 atoms): 6,342 s on 16 vCPUs (Intel Xeon).", "rev-vdW-DF2 search for a saddle and its ends in our DFT code, with the learned potential PET-MAD choosing the steps (136 atoms): 2,923 s on 16 vCPUs (AMD EPYC).", "rev-vdW-DF2 relaxation of a slab in our DFT code (100 atoms): 59 s on 16 vCPUs (AMD EPYC).", "rev-vdW-DF2 single point on a slab in our DFT code, with a search for lower electronic states, 3 runs (100 to 136 atoms): 37 to 1,591 s each on 16 vCPUs (AMD EPYC, Intel Xeon).", "r²SCAN+rVV10 single point on a slab in our DFT code, with a search for lower electronic states, 2 runs (100 to 136 atoms): 352 to 368 s each on 16 vCPUs (AMD EPYC).", "optB88-vdW single point on a slab in our DFT code, with a search for lower electronic states, 2 runs (100 to 136 atoms): 75 to 119 s each on 16 vCPUs (AMD EPYC).", "RPBE single point on a slab in our DFT code, with a search for lower electronic states, 2 runs (100 to 136 atoms): 57 to 95 s each on 16 vCPUs (AMD EPYC).", "searches for saddles and their ends with a learned potential, and not DFT (136 atoms): 12 s on one shared H100.", "rev-vdW-DF2 force constants of an adsorbate by finite differences in our DFT code, 6 runs (136 atoms): 1,373 to 2,880 s each on 16 vCPUs (AMD EPYC, Intel Xeon)."]}